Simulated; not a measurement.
{"formula": "Ti2V3C4", "space_group": "C2/m", "property": "orbital make-up of the electronic states", "method": {"name": "r²SCAN, with Löwdin's projections of the states", "program": "our DFT code", "known_error": "In our tests on 61 crystals, our DFT code and VASP agreed within 0.05 eV on a centre and 1 point on a share nine times in ten, but another choice of orbitals often changes a share by 10 to 60% of itself, and typically moves a centre by 0.1 eV, or by 0.3 for an early metal's d and 0.7 for a metal's p."}, "notes": ["Our DFT code projects the states on free atoms' orbitals, made orthogonal by Löwdin's method, and our own script averages over energy, so counts and shares are approximate.", "A shell's centre is the mean energy of the middle 80% of its filled states, over all its element's atoms, and its marks are the means around their 10% and 90% points. Its count includes its share of the bonds, so a formally empty shell has one too.", "Energies are from the Fermi level, and states are counted down to −17 eV. A shell may have gaps between its marks, so its centre is a mean and needn't be a level. Weight in a distant band can pull a mark far out, and the centre too.", "Densities of states are of both spins, and are converged to about 5%, except beside narrow peaks and in dips. Those at the Fermi level are averaged over about 0.1 eV, so beside a steep edge they take in its tail.", "The rest of the states lies in shells that aren't named, such as most elements' outer s, or in no orbital, as between the atoms. Most metals' empty p shells aren't projected on, so their neighbours' counts and shares take in part of that weight."], "values": {"filled_shells": {"Ti 3d": {"electrons_per_atom": 2.8, "centre_eV": -2.92, "lower_mark_eV": null, "upper_mark_eV": -0.5}, "V 3d": {"electrons_per_atom": 3.8, "centre_eV": -3.32, "lower_mark_eV": null, "upper_mark_eV": -0.6}, "C 2p": {"electrons_per_atom": 3.3, "centre_eV": -4.25, "lower_mark_eV": -6.0, "upper_mark_eV": -2.5}}, "states_at_the_fermi_level_per_eV_per_atom": 0.42, "mean_states_per_eV_per_atom_in_ranges_from_the_fermi_level": {"−1.5 to 0 eV": 0.35, "−0.3 to 0 eV": 0.39, "0 to 0.3 eV": 0.43, "0 to 1.5 eV": 0.72}, "shares_at_the_fermi_level_percent": {"V 3d": 58, "Ti 3d": 31, "C 2p": 9, "the rest": 3}, "states_at_the_fermi_level_per_eV_per_atom_of_its_element": {"Ti 3d": 0.58, "V 3d": 0.73, "C 2p": 0.086}}, "structure": {"cell": {"a": 9.797, "b": 2.959, "c": 7.273, "beta": 118.83}, "sites": [["Ti", "4i", 0.3968, 0, 0.6092], ["V", "2a", 0, 0, 0], ["V", "4i", 0.2117, 0, 0.8185], ["C", "4i", 0.2018, 0, 0.2977], ["C", "4i", 0.3971, 0, 0.0988]], "relaxed_in": "r²SCAN", "starting_structure": "a calculated one from the Alexandria database"}, "ground_state": {"method": "r²SCAN", "program": "our DFT code", "energy_above_hull_meV_per_atom": 43, "magnetic_order": "none"}, "notes_on_the_results": {"notes": ["Part of Ti 3d lies far down, among the s bands, which pull its lower mark down to −7.7 eV, so that isn't given as a value.", "Part of V 3d lies far down, among the s bands, which pull its lower mark down to −7.8 eV, so that isn't given as a value.", "Within 1.5 eV of the Fermi level the density of states, per eV and atom and averaged over about 0.1 eV, is highest (1.19) at +1.40 eV. Within 1.5 eV of the Fermi level it is lowest (0.28) at −0.85 eV."]}, "run_times": {"this_property": ["Our DFT code, r²SCAN single point with density of states (9 atoms, 13×13×13 k-mesh, 24×24×24 k-mesh for the density of states): 81 s on 16 vCPUs (AMD EPYC)."]}}